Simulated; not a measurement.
{"formula": "Sc3NiCu2Zn3", "space_group": "P-62m", "property": "Bader charges", "method": {"name": "r²SCAN, with Bader's analysis of the density", "program": "our DFT code", "known_error": "In our tests on over 100 crystals, our DFT code's and VASP's mean charges of an element differed by 0.01 e in the median, and by about 0.3 e at most, in perchlorates, where our DFT code's match a calculation with all the electrons."}, "notes": ["A Bader charge is not an oxidation state: in a salt it's usually smaller, and in an alloy it also counts how the atoms share the space.", "Our own script averages the atoms' charges, and gives any maximum of the density on a bond between two like atoms of a non-metal or metalloid to those atoms.", "Electrons between the atoms, as in an electride, count as an atom's unless the density has a maximum there."], "structure": {"cell": {"a": 6.715, "c": 3.659}, "sites": [["Sc", "3f", 0.4025, 0, 0], ["Ni", "1a", 0, 0, 0], ["Cu", "2d", "1/3", "2/3", 0.5], ["Zn", "3g", 0.7529, 0, 0.5]], "relaxed_in": "r²SCAN", "starting_structure": "a calculated one from the Open Quantum Materials Database"}, "values": {"mean_charges_e": {"Sc": 1.55, "Ni": -0.92, "Cu": -1.27, "Zn": -0.4}, "mean_basin_volumes_Å3": {"Sc": 11.4, "Ni": 16.4, "Cu": 20.4, "Zn": 17.1}}, "ground_state": {"method": "r²SCAN", "program": "our DFT code", "energy_above_hull_meV_per_atom": 26, "magnetic_order": "none"}, "run_times": {"this_property": ["Our DFT code, r²SCAN single point with Bader charges (9 atoms, 832 k-points): 41 s on 4 vCPUs (AMD EPYC)."]}}